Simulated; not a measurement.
{"material": "amorphous SiO₂/largely crystalline HfO₂ with an oxide layer of 75% Ga and 25% Nb", "family": "dipole layers between amorphous silica and largely crystalline hafnia", "design": {"dopant": "Nb", "codopant": "Ga", "share": 75}, "added_cations_1e14_per_cm2": {"Ga": 5.44, "Nb": 1.81}, "method": "Learned potentials made this structure. NEP89 quenched the two films, and PET-MAD relaxed them, and then, with every mass set to 25 u, melted the middle of the stack at 5000 K, held it at 3200 K for 4.5 ps, cooled it to 1400 K in 9 ps and then to 100 K, and relaxed it. r²SCAN at 500 eV (PAW, Γ point, dipole correction) then relaxed it for up to 12 steps, towards 0.12 eV/Å. Atoms tagged 0 stayed where the potentials put them, and those tagged 2 moved as one body. The undoped stacks' and crystalline oxides' values were calculated beforehand in the DFT code, with the same PAW files. A threshold shift is the vacuum step of a blank, which is the same stack with a layer of HfO₂, less this stack's.", "check_against_measurements": "This method missed its check: for six elements, differences between mean shifts were 0.32 V off, where 0.25 was allowed and predicting no change gives 0.44. That supports a large change's direction, and not its size. The other quantities are unchecked. No measured shift was compared for Ga. No measured shift was compared for Nb.", "limits": "There is no silicon channel, gate metal or fixed charge, and the layer was put at the interface by hand. The potentials have no explicit long-range electrostatics. PET-MAD's energies favour large dipoles more than r²SCAN's do, so it probably exaggerates differences between layers. The slab's free faces can set its gap. The melt's height is fixed by an assumed volume for each oxide, which the added thickness mostly repeats.", "note": "This is one small glass. Its step scatters from glass to glass by 0.6 to 1.2 V, depending on the layer, so only the mean of many is a prediction. A state's shares are as the DFT code divides it among the atoms, and another division would give other shares.", "zero_of_the_shifts": "The blank only adds HfO₂ to HfO₂, which should shift nothing, yet its vacuum step lies 0.26 ± 0.05 V from that of the stack with no layer, for an unknown cause. So the zero of these shifts is unsure by about that much, and those from the blank were mostly more negative than the measured ones.", "threshold_shift_of_all_cells_V": {"mean": 0.107, "standard_error": 0.062, "cells": 126, "mean_from_the_stack_with_no_layer": 0.369}, "r2SCAN": {"vacuum_step_hafnia_less_silica_eV": -1.385, "slab_gap_eV": 3.357, "highest_filled_state_shares": {"O": 0.95, "Si": 0.0, "Hf": 0.05, "Nb": 0.0, "Ga": 0.0}, "lowest_empty_state_shares": {"O": 0.34, "Si": 0.01, "Hf": 0.04, "Nb": 0.6, "Ga": 0.01}, "threshold_shift_V": -0.292, "largest_force_left_eV_per_angstrom": 0.058, "dopants": {"Ga": {"effective_coordination_number": 3.87, "oxygen_bond_angstrom": 1.856, "share_of_its_oxygens_on_Si": 0.29, "share_of_its_oxygens_on_Hf": 0.67}, "Nb": {"effective_coordination_number": 4.36, "oxygen_bond_angstrom": 1.915, "share_of_its_oxygens_on_Si": 0.4, "share_of_its_oxygens_on_Hf": 0.5}}, "Si_O_Si_bridges": 43, "oxygens_on_one_Si": 10, "O_O_bonds": 0}, "structure_from_the_learned_potentials": {"cell_angstrom": [10.5, 10.5, 29.0], "elements": "O O O O Si O O Si Si Si O O Si O O O O Si Si O O O O O Si Si O Si O O O O O Si Si Si O Si Si Si Si O O O O O O Si O O O O O O O O O O Si Si Si O O Si O O Si O O O Si O O O Hf O O Hf O O O Hf O O Hf O Hf Hf O O O O Hf Hf Hf O O O Hf Hf O O O O O O O Hf Hf Hf Hf O O Hf Hf O O O O Hf O O Hf Hf O Hf O Hf O O O Hf O O O O O O Hf O O O O O Nb O O O O O O O Nb O Ga O O Ga Ga O Ga O O O Ga Ga", "tags": "0100101111100111011011101001101010000000011100100110101000010000011011102121121212222122211211122112222222111111122211111211211212121212222212111111111111111111111111", "positions_angstrom": [[6.782, 2.084, 7.486], [7.915, 0.774, 14.559], [2.41, 1.189, 8.283], [6.141, 0.869, 5.246], [1.565, 5.009, 12.12], [6.708, 7.78, 6.515], [7.765, 9.828, 12.385], [0.887, 0.693, 12.207], [10.306, 5.006, 9.784], [7.565, 9.796, 14.01], [0.119, 4.556, 12.737], [4.824, 8.987, 5.367], [7.979, 6.825, 6.933], [3.887, 2.313, 14.295], [4.674, 6.072, 9.926], [9.202, 8.547, 10.557], [10.348, 5.186, 8.168], [2.458, 0.419, 9.698], [8.42, 7.359, 9.846], [9.706, 1.882, 7.889], [1.274, 0.918, 10.649], [6.871, 7.428, 10.298], [9.113, 5.978, 10.294], [5.014, 4.557, 7.683], [4.807, 2.113, 10.443], [10.426, 5.354, 6.553], [1.465, 5.712, 6.101], [9.825, 3.303, 12.041], [2.216, 9.363, 9.285], [2.702, 5.34, 8.378], [9.899, 3.541, 10.421], [10.083, 3.88, 5.996], [0.057, 2.011, 12.634], [9.359, 0.531, 8.723], [7.016, 2.098, 5.873], [4.957, 0.007, 5.974], [5.346, 5.989, 5.425], [6.513, 0.741, 8.343], [1.21, 9.049, 8.007], [5.143, 7.518, 6.034], [9.977, 2.309, 6.342], [8.389, 8.664, 14.791], [10.372, 9.95, 12.362], [1.219, 5.347, 10.555], [9.336, 6.486, 6.057], [7.905, 10.429, 8.362], [3.802, 0.847, 10.471], [2.366, 6.455, 7.252], [0.948, 1.643, 6.007], [5.099, 2.635, 11.998], [6.114, 1.415, 9.781], [7.331, 5.355, 7.122], [2.241, 6.217, 12.9], [8.602, 1.874, 5.533], [4.152, 3.436, 9.751], [1.222, 7.476, 7.797], [6.362, 3.542, 5.473], [3.753, 7.246, 6.898], [2.174, 0.802, 6.687], [5.763, 6.529, 11.029], [5.979, 4.816, 6.403], [10.334, 9.829, 8.282], [5.356, 10.391, 7.572], [4.13, 4.898, 9.0], [1.809, 9.721, 6.659], [2.596, 3.706, 12.274], [3.954, 3.28, 13.044], [3.577, 0.885, 5.867], [9.165, 0.643, 10.355], [5.061, 7.239, 12.261], [9.064, 9.888, 11.423], [8.545, 7.534, 8.252], [7.639, 5.65, 21.927], [7.605, 1.775, 17.832], [2.387, 6.77, 22.224], [9.03, 6.534, 16.516], [1.886, 1.473, 16.09], [9.389, 1.518, 22.225], [2.53, 9.56, 19.479], [7.637, 8.177, 21.735], [6.075, 9.416, 19.697], [4.137, 4.186, 23.324], [4.129, 2.929, 21.741], [5.887, 8.142, 23.687], [2.387, 1.521, 22.225], [6.198, 7.564, 16.633], [5.889, 6.768, 22.219], [4.136, 9.435, 23.322], [2.39, 5.336, 23.754], [0.615, 9.757, 17.89], [5.96, 9.364, 14.298], [0.634, 8.176, 21.738], [5.858, 0.396, 18.359], [1.014, 3.275, 16.449], [3.966, 2.928, 19.656], [5.89, 5.334, 23.747], [0.635, 2.927, 21.743], [7.732, 7.146, 18.683], [2.533, 0.086, 17.624], [5.888, 1.518, 22.224], [9.388, 2.891, 23.695], [2.385, 8.143, 23.693], [5.887, 0.082, 23.75], [2.388, 0.084, 23.751], [4.137, 0.404, 21.932], [7.637, 2.926, 21.74], [2.363, 4.67, 16.458], [9.473, 5.902, 18.538], [7.563, 3.151, 19.465], [9.474, 0.378, 18.383], [4.09, 8.188, 19.6], [4.749, 4.656, 13.533], [8.02, 9.697, 17.569], [0.637, 9.432, 23.322], [7.638, 9.431, 23.32], [9.388, 0.081, 23.752], [2.26, 1.897, 20.166], [4.372, 9.346, 17.789], [5.668, 6.853, 20.112], [8.369, 4.761, 15.779], [9.725, 6.99, 20.165], [7.638, 0.402, 21.933], [0.558, 3.136, 19.635], [6.009, 6.048, 18.348], [9.387, 8.14, 23.69], [0.79, 8.351, 19.594], [4.02, 1.446, 18.257], [7.639, 4.184, 23.32], [5.955, 1.761, 20.011], [9.387, 5.334, 23.749], [7.683, 4.658, 17.748], [0.638, 4.183, 23.327], [4.038, 6.613, 18.117], [5.886, 2.894, 23.692], [0.858, 6.868, 18.166], [0.638, 0.4, 21.932], [0.64, 5.648, 21.934], [2.386, 2.893, 23.697], [9.39, 6.767, 22.22], [4.129, 8.178, 21.738], [9.286, 1.753, 19.985], [4.137, 5.652, 21.932], [6.901, 3.376, 15.14], [9.192, 4.302, 19.885], [6.808, 4.24, 13.142], [0.2, 4.352, 17.968], [9.87, 3.632, 15.427], [5.743, 0.457, 16.354], [6.514, 5.152, 11.538], [0.489, 1.874, 18.05], [2.424, 7.106, 20.163], [7.636, 5.567, 14.034], [4.918, 8.822, 15.749], [4.04, 7.429, 14.965], [7.004, 1.653, 15.819], [9.399, 9.512, 19.842], [3.232, 9.918, 15.73], [3.934, 6.456, 13.435], [7.749, 8.585, 19.868], [5.662, 4.189, 19.203], [2.841, 0.881, 14.637], [8.259, 3.249, 12.513], [2.478, 4.245, 19.243], [2.177, 0.393, 13.074], [8.039, 8.143, 16.495], [2.36, 5.7, 17.99]]}, "structure_after_r2SCAN": {"cell_angstrom": [10.5, 10.5, 29.0], "elements": "O O O O Si O O Si Si Si O O Si O O O O Si Si O O O O O Si Si O Si O O O O O Si Si Si O Si Si Si Si O O O O O O Si O O O O O O O O O O Si Si Si O O Si O O Si O O O Si O O O Hf O O Hf O O O Hf O O Hf O Hf Hf O O O O Hf Hf Hf O O O Hf Hf O O O O O O O Hf Hf Hf Hf O O Hf Hf O O O O Hf O O Hf Hf O Hf O Hf O O O Hf O O O O O O Hf O O O O O Nb O O O O O O O Nb O Ga O O Ga Ga O Ga O O O Ga Ga", "tags": "0100101111100111011011101001101010000000011100100110101000010000011011102121121212222122211211122112222222111111122211111211211212121212222212111111111111111111111111", "positions_angstrom": [[6.782, 2.084, 7.486], [7.835, 1.023, 14.5], [2.41, 1.189, 8.283], [6.141, 0.869, 5.246], [1.57, 5.168, 12.101], [6.708, 7.78, 6.515], [7.699, 10.024, 12.355], [0.854, 0.76, 12.191], [10.293, 5.089, 9.787], [7.483, 10.035, 13.974], [0.153, 4.665, 12.744], [4.824, 8.987, 5.367], [7.979, 6.825, 6.933], [3.835, 2.51, 14.259], [4.623, 6.08, 9.943], [9.112, 8.61, 10.59], [10.348, 5.186, 8.168], [2.451, 0.428, 9.703], [8.377, 7.415, 9.842], [9.706, 1.882, 7.889], [1.248, 0.933, 10.629], [6.806, 7.488, 10.204], [9.083, 6.042, 10.296], [5.014, 4.557, 7.683], [4.798, 2.131, 10.449], [10.426, 5.354, 6.553], [1.465, 5.712, 6.101], [9.845, 3.417, 12.06], [2.214, 9.37, 9.287], [2.702, 5.34, 8.378], [9.925, 3.626, 10.439], [10.083, 3.88, 5.996], [0.055, 2.1, 12.621], [9.359, 0.531, 8.723], [7.016, 2.098, 5.873], [4.957, 0.007, 5.974], [5.346, 5.989, 5.425], [6.513, 0.741, 8.343], [1.21, 9.049, 8.007], [5.143, 7.518, 6.034], [9.977, 2.309, 6.342], [8.308, 8.908, 14.754], [10.322, 10.032, 12.365], [1.187, 5.508, 10.547], [9.336, 6.486, 6.057], [7.905, 10.429, 8.362], [3.779, 0.875, 10.496], [2.366, 6.455, 7.252], [0.948, 1.643, 6.007], [5.083, 2.723, 11.98], [6.093, 1.417, 9.776], [7.331, 5.355, 7.122], [2.233, 6.371, 12.901], [8.602, 1.874, 5.533], [4.144, 3.434, 9.729], [1.222, 7.476, 7.797], [6.362, 3.542, 5.473], [3.753, 7.246, 6.898], [2.174, 0.802, 6.687], [5.725, 6.612, 10.997], [5.979, 4.816, 6.403], [10.334, 9.829, 8.282], [5.356, 10.391, 7.572], [4.13, 4.898, 9.0], [1.809, 9.721, 6.659], [2.621, 3.883, 12.197], [3.961, 3.449, 12.989], [3.577, 0.885, 5.867], [9.156, 0.704, 10.339], [5.044, 7.372, 12.211], [9.016, 9.974, 11.423], [8.545, 7.534, 8.252], [7.562, 6.033, 21.902], [7.518, 2.075, 17.806], [2.31, 7.152, 22.199], [8.952, 6.8, 16.49], [1.806, 1.763, 16.016], [9.312, 1.9, 22.2], [2.436, 9.909, 19.469], [7.56, 8.559, 21.71], [6.048, 9.776, 19.657], [4.06, 4.568, 23.299], [4.052, 3.312, 21.716], [5.811, 8.524, 23.662], [2.31, 1.903, 22.2], [6.127, 7.913, 16.642], [5.812, 7.15, 22.194], [4.06, 9.817, 23.297], [2.313, 5.718, 23.729], [0.537, 10.039, 17.857], [5.875, 9.644, 14.266], [0.557, 8.558, 21.713], [5.744, 0.738, 18.344], [0.955, 3.562, 16.427], [3.9, 3.285, 19.627], [5.814, 5.716, 23.722], [0.558, 3.309, 21.718], [7.666, 7.475, 18.65], [2.43, 0.426, 17.606], [5.812, 1.901, 22.199], [9.311, 3.273, 23.67], [2.308, 8.525, 23.668], [5.81, 0.465, 23.725], [2.312, 0.467, 23.726], [4.06, 0.786, 21.907], [7.56, 3.309, 21.715], [2.274, 4.981, 16.415], [9.399, 6.214, 18.525], [7.495, 3.494, 19.433], [9.422, 0.69, 18.345], [3.994, 8.528, 19.575], [4.757, 4.819, 13.492], [8.047, 9.996, 17.494], [0.56, 9.814, 23.297], [7.561, 9.813, 23.296], [9.312, 0.463, 23.727], [2.199, 2.263, 20.157], [4.281, 9.684, 17.8], [5.589, 7.221, 20.077], [8.321, 5.014, 15.782], [9.627, 7.364, 20.129], [7.561, 0.784, 21.908], [0.496, 3.453, 19.611], [5.929, 6.39, 18.33], [9.31, 8.522, 23.665], [0.712, 8.683, 19.561], [3.928, 1.796, 18.221], [7.562, 4.567, 23.295], [5.867, 2.124, 19.986], [9.31, 5.716, 23.724], [7.595, 4.962, 17.745], [0.561, 4.565, 23.302], [3.956, 6.949, 18.076], [5.81, 3.276, 23.667], [0.78, 7.154, 18.154], [0.561, 0.782, 21.907], [0.563, 6.031, 21.908], [2.31, 3.276, 23.672], [9.313, 7.15, 22.195], [4.052, 8.561, 21.713], [9.228, 2.122, 19.926], [4.06, 6.035, 21.908], [6.859, 3.617, 15.142], [9.105, 4.665, 19.888], [6.826, 4.416, 13.148], [0.074, 4.608, 17.934], [9.802, 3.866, 15.412], [5.686, 0.695, 16.339], [6.521, 5.272, 11.521], [0.547, 2.136, 18.05], [2.345, 7.458, 20.136], [7.635, 5.776, 14.01], [4.838, 9.115, 15.727], [4.02, 7.68, 14.928], [6.954, 1.884, 15.794], [9.326, 9.884, 19.835], [3.14, 10.179, 15.74], [3.921, 6.654, 13.423], [7.7, 8.917, 19.837], [5.573, 4.542, 19.186], [2.756, 1.106, 14.594], [8.282, 3.411, 12.544], [2.399, 4.585, 19.187], [2.148, 0.481, 13.062], [7.989, 8.426, 16.472], [2.296, 6.03, 17.933]]}, "run_times": ["melt and quench of 2 cells with the learned potential PET-MAD, 64 runs (166 atoms): 2,062 to 4,913 s each on 4 vCPUs (AMD EPYC, Intel Xeon).", "r²SCAN relaxation, 128 runs (166 atoms): 105 to 1,262 s each on 16 vCPUs (AMD EPYC, Intel Xeon).", "HSE06 single point, 4 runs (166 atoms): 441 to 734 s each on 16 vCPUs (AMD EPYC)."]}